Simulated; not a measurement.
{"formula": "Ru2Al", "space_group": "Cmcm", "property": "relaxed structure and formation energy", "method": {"name": "r²SCAN", "program": "dft", "known_error": "On alloys and other crystals with few anions or none in our tests, it missed measured formation enthalpies by 0.05 eV per atom and volumes by 1.5% on average. Its competing phases and elements may have used any of our builds. Put on one zero, their energies agreed within 0.13 meV per atom in nine of ten, but about one magnetic run in fifty ended in another state."}, "notes": ["A learned potential took the relaxation's first steps, and DFT finished it. No distortion of lower symmetry was looked for, except any that an order of spins or orbitals brings, so the crystal may be unstable against one.", "The hull is built from a list of measured and predicted phases of these elements, in the same method. Most of those were relaxed by a learned potential and then loosely by DFT, which in a few left the potential's cell as it was.", "In our tests the cohesive energies of 22 transition metals missed by 0.4 eV per atom on average, and a compound carries its elements' errors in proportion.", "The states at the Fermi level are averaged over about 0.1 eV.", "A label such as Ru1 counts that element's sites, in the structure's order.", "The formation energy is relative to hcp Ru and fcc Al."], "values": {"formation_energy_eV_per_atom": -0.392, "energy_above_hull_meV_per_atom": 83, "cohesive_energy_eV_per_atom": 5.79, "band_gap_eV": 0.0, "states_at_fermi_level_per_eV_per_atom": 0.73, "unenhanced_sommerfeld_coefficient_mJ_per_K2_per_mol_of_atoms": 1.71, "density_g_per_cm3": 9.47, "volume_Å3_per_atom": 13.4, "magnetic_order": "none", "dimensions_of_bonding": 3, "is_polar": false, "nearest_neighbours_Å": {"Ru–Al": 2.56}, "neighbours": {"Ru1": "6 Al (2 at 2.58 and 4 at 2.61 Å) and 6 Ru (2 at 2.66, 2 at 2.80 and 2 at 2.89 Å)", "Ru2": "2 Al at 2.56 Å and 10 Ru at 2.62 to 2.89 Å [anticuboctahedron]", "Al": "8 Ru (2 at 2.56, 2 at 2.58 and 4 at 2.61 Å) and 4 Al (2 at 2.82 and 2 at 2.89 Å) [distorted anticuboctahedron]"}, "lowest_mixture_of_other_formulas": [{"formula": "RuAl", "space_group": "Pm-3m", "share_of_atoms": 0.667, "formation_energy_eV_per_atom": -0.712, "structure_is_from": "the Materials Project"}, {"formula": "Ru", "share_of_atoms": 0.333}], "energy_above_that_mixture_meV_per_atom": 83}, "structure": {"cell": {"a": 2.888, "b": 12.966, "c": 4.294}, "sites": [["Ru", "4c", 0, 0.0942, 0.25], ["Ru", "4c", 0, 0.7668, 0.25], ["Al", "4c", 0, 0.4297, 0.25]], "relaxed_in": "r²SCAN", "before_relaxation": {"source": "a calculated one from the Alexandria database", "space_group": "Cmcm", "cell": {"a": 2.912, "b": 13.084, "c": 4.322}, "sites": [["Ru", "4c", 0, 0.0936, 0.25], ["Ru", "4c", 0, 0.7676, 0.25], ["Al", "4c", 0, 0.43, 0.25]]}}, "notes_on_the_results": {"notes": ["Another structure of this formula, one built by analogy with a form of Tc₂Al, in space group I4/mmm, lies 38 meV per atom above the crystal.", "No lower state came from starting with parallel or opposed spins."]}, "run_times": {"relaxation_and_ground_state": ["The learned potential PET-MAD, first guess at the structure, which DFT may not use (6 atoms): 13 s on 4 vCPUs (AMD EPYC).", "r²SCAN single point, 8 runs: from 7 s (6 atoms, 384 k-points, spin-polarised, light settings) to 16 s (12 atoms, 192 k-points, spin-polarised, light settings) on 4 vCPUs, summing to 81 s.", "r²SCAN single point, 3 runs (12 atoms, 192 k-points, spin-polarised, light settings): 14 to 17 s each on 16 vCPUs (Intel Xeon), summing to 46 s.", "r²SCAN relaxation (6 atoms, 450 k-points, 6 steps): 17 s on 4 vCPUs (Intel Xeon).", "r²SCAN single point with band energies (6 atoms, 560 k-points, bands at 451 k-points): 6 s on 16 vCPUs (Intel Xeon).", "Together these used 21 vCPU-minutes."]}}